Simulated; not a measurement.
{"material": "amorphous Ta₀.₉Nb₀.₁O₂.₅ on 4H-SiC", "family": "amorphous insulators on GaN and silicon carbide", "design": {"channel": "4H-SiC", "host": "Ta", "guest": "Nb", "share": 0.1, "nitrogen": 0}, "what": "one cell of amorphous Ta₀.₉Nb₀.₁O₂.₅", "formula": "Nb3Ta25O70", "method": "Quenched from the melt with the learned potential PET-MAD, which also gave the vibrations, and relaxed with its cell in r²SCAN (our DFT code). The gap with vibrations is from one snapshot, so its difference from the gap at rest is noisy. A gap is at Γ. It passes over one filled level for every 20 anions, and up to as many empty ones that are spread over fewer than ten atoms. The optical permittivity is from r²SCAN in VASP.", "check_against_measurements": {"summary": "Barriers for holes were compared with 18 photoemission values from three groups, mostly of simple oxides on GaN. A change of insulator within one group's values was 0.63 eV off, against 1.03 eV for predicting no change, but among the metal oxides alone it was hardly better than predicting no change. Barriers for electrons failed the same check (1.6 eV off, no better than no change), and oxynitrides, the interface's own dipole and the other properties are unchecked.", "properties": {"barrier for holes": {"bar": "missed, with an error in a change of 0.63 eV, where 0.5 was allowed and predicting no change gives 1.03", "least_change_taken_as_resolved": "0.65 eV"}}, "failed": {"barrier for electrons": "an error in a change of 1.63 eV, against a bar of 0.50 and 1.60 for predicting no change"}}, "known_limit": "Against 12 measured cases on GaN and SiC, ten of this method's conduction edges were within about 0.8 eV, as often high as low. MgO's was about 3 eV too low, and that of an oxide of Al and Ti 1.5 eV too high. So a change in the barrier for electrons between insulators was no better than predicting none.", "caveats": ["By our own rule, a cell is partly crystallised if its cations' strongest Bragg peak is over half a perfect crystal's. Glassy ones have 0.15 to 0.4 of it, and some lie between.", "The hybrid's gaps of these glasses can miss those of real films by about 2 eV either way. Silica's is 9.9 eV against a measured 8.9 (Afanas'ev and Stesmans, 2000), and MgO's barriers on GaN are 2.3 eV for holes and 0.1 for electrons, against a measured 1.2 and 2.8 (Supardan and colleagues, 2019)."], "quench_ps": 13.8, "partly_crystallised": false, "density_g_cm3": 6.526, "optical_permittivity_zz": 4.032, "gap_ev": {"r2scan": 3.773, "hse06": 4.817, "dielectric_dependent_pbe0": 5.565, "dielectric_dependent_pbe0_with_vibrations": 5.335}, "cations": {"Nb": {"anions_around": 5.667, "median_bond_angstrom": 1.94}, "Ta": {"anions_around": 5.56, "median_bond_angstrom": 1.953}}, "largest_force_left_ev_angstrom": 0.015, "structure_from_learned_potential": {"lattice_angstrom": [[11.446, 0.0, 0.0], [0.0, 11.446, 0.0], [0.0, 0.0, 11.446]], "sites_fractional": [["O", 0.2874, 0.726, 0.7748], ["Ta", 0.6189, 0.4564, 0.5515], ["Ta", 0.4267, 0.2824, 0.1733], ["Ta", 0.1671, 0.7138, 0.0712], ["O", 0.2818, 0.6565, 0.5531], ["O", 0.1498, 0.0234, 0.8594], ["O", 0.8371, 0.6513, 0.7895], ["Ta", 0.8619, 0.8067, 0.7635], ["Ta", 0.2416, 0.7219, 0.4061], ["O", 0.221, 0.8692, 0.4598], ["O", 0.4725, 0.2752, 0.7903], ["O", 0.1174, 0.1832, 0.9866], ["Ta", 0.3121, 0.9995, 0.5415], ["Ta", 0.0544, 0.1741, 0.8065], ["O", 0.9155, 0.4911, 0.9596], ["O", 0.4999, 0.1021, 0.1604], ["O", 0.0035, 0.9689, 0.3658], ["O", 0.9216, 0.0994, 0.872], ["Ta", 0.7117, 0.1222, 0.5465], ["O", 0.6926, 0.9799, 0.0622], ["Ta", 0.5412, 0.0018, 0.9907], ["Nb", 0.0615, 0.9119, 0.222], ["O", 0.0212, 0.7883, 0.1115], ["O", 0.1771, 0.0101, 0.1646], ["O", 0.7267, 0.8443, 0.6751], ["O", 0.8155, 0.1899, 0.0592], ["O", 0.0255, 0.5354, 0.7176], ["O", 0.4869, 0.4028, 0.2982], ["O", 0.4058, 0.0145, 0.3953], ["Ta", 0.8363, 0.3611, 0.0587], ["O", 0.9458, 0.9952, 0.1227], ["O", 0.0971, 0.6389, 0.392], ["Ta", 0.1111, 0.499, 0.2964], ["O", 0.4797, 0.3396, 0.5322], ["O", 0.6021, 0.017, 0.6008], ["O", 0.3279, 0.3959, 0.1177], ["Ta", 0.8469, 0.3651, 0.3925], ["O", 0.228, 0.941, 0.677], ["O", 0.7429, 0.3454, 0.9164], ["O", 0.2157, 0.8632, 0.9803], ["O", 0.9205, 0.7339, 0.5945], ["Ta", 0.3573, 0.3669, 0.4208], ["O", 0.8334, 0.8915, 0.8978], ["O", 0.996, 0.3383, 0.0941], ["O", 0.182, 0.7927, 0.2449], ["Ta", 0.6379, 0.4555, 0.2204], ["O", 0.5667, 0.6085, 0.1877], ["O", 0.2543, 0.3335, 0.5436], ["Nb", 0.8404, 0.0376, 0.0091], ["O", 0.1292, 0.5661, 0.1525], ["O", 0.3678, 0.136, 0.6153], ["O", 0.5727, 0.3383, 0.1135], ["O", 0.2193, 0.2394, 0.7748], ["O", 0.6375, 0.3998, 0.702], ["O", 0.6061, 0.142, 0.9227], ["O", 0.3879, 0.7228, 0.3273], ["O", 0.9026, 0.4556, 0.5213], ["O", 0.6512, 0.0937, 0.3835], ["Ta", 0.1679, 0.3185, 0.085], ["O", 0.6944, 0.4741, 0.384], ["O", 0.2927, 0.1914, 0.0968], ["O", 0.2722, 0.5023, 0.3679], ["O", 0.1177, 0.6458, 0.9307], ["O", 0.9538, 0.2317, 0.4103], ["Ta", 0.384, 0.6211, 0.6742], ["Ta", 0.4685, 0.7381, 0.1832], ["Ta", 0.6397, 0.2685, 0.8155], ["O", 0.7231, 0.1811, 0.7063], ["O", 0.7492, 0.499, 0.1064], ["Ta", 0.1857, 0.8525, 0.8052], ["O", 0.7237, 0.2898, 0.4987], ["O", 0.8514, 0.0457, 0.5317], ["Ta", 0.3426, 0.2903, 0.6875], ["O", 0.174, 0.4169, 0.9529], ["Ta", 0.013, 0.0973, 0.4826], ["O", 0.0323, 0.8244, 0.7714], ["Ta", 0.5342, 0.0177, 0.3014], ["O", 0.5624, 0.862, 0.2752], ["O", 0.777, 0.3332, 0.2364], ["Ta", 0.5631, 0.8705, 0.6897], ["O", 0.3788, 0.0452, 0.955], ["O", 0.0048, 0.326, 0.8205], ["O", 0.1751, 0.0902, 0.4773], ["O", 0.4897, 0.8579, 0.0662], ["O", 0.5487, 0.9287, 0.8394], ["O", 0.3337, 0.6879, 0.1003], ["O", 0.5194, 0.712, 0.7217], ["O", 0.3504, 0.4699, 0.7223], ["O", 0.7244, 0.5777, 0.5927], ["O", 0.9514, 0.4644, 0.3067], ["Ta", 0.2269, 0.0501, 0.0084], ["Ta", 0.8867, 0.5848, 0.6307], ["Nb", 0.046, 0.4918, 0.8743], ["O", 0.4281, 0.8832, 0.5924], ["O", 0.1508, 0.341, 0.253], ["O", 0.4925, 0.5606, 0.5506], ["O", 0.0257, 0.1338, 0.6475], ["O", 0.3552, 0.2358, 0.3226]]}, "structure_after_r2scan": {"lattice_angstrom": [[11.522, 0.12, -0.339], [0.12, 11.233, -0.007], [-0.339, -0.007, 11.653]], "sites_fractional": [["O", 0.2674, 0.7148, 0.7913], ["Ta", 0.6449, 0.4197, 0.56], ["Ta", 0.4391, 0.2933, 0.1522], ["Ta", 0.1554, 0.718, 0.078], ["O", 0.3054, 0.6504, 0.5489], ["O", 0.1423, 0.0303, 0.8591], ["O", 0.8762, 0.6449, 0.7931], ["Ta", 0.8566, 0.8048, 0.7632], ["Ta", 0.252, 0.7302, 0.4037], ["O", 0.2196, 0.8716, 0.4701], ["O", 0.4649, 0.2674, 0.8316], ["O", 0.1143, 0.1931, 0.9794], ["Ta", 0.3011, 0.006, 0.5602], ["Ta", 0.0342, 0.184, 0.8074], ["O", 0.9027, 0.4956, 0.9573], ["O", 0.5042, 0.1114, 0.1406], ["O", 0.0038, 0.98, 0.3613], ["O", 0.9086, 0.1114, 0.8744], ["Ta", 0.6827, 0.1289, 0.541], ["O", 0.6961, 0.9692, 0.0684], ["Ta", 0.5417, 0.9948, 0.9966], ["Nb", 0.0589, 0.9291, 0.2199], ["O", 0.0158, 0.7906, 0.124], ["O", 0.1762, 0.0226, 0.163], ["O", 0.7099, 0.8112, 0.6828], ["O", 0.8103, 0.1956, 0.064], ["O", 0.0448, 0.5382, 0.7066], ["O", 0.5012, 0.4038, 0.2803], ["O", 0.3882, 0.0406, 0.4289], ["Ta", 0.8363, 0.3687, 0.0567], ["O", 0.9456, 0.0021, 0.1132], ["O", 0.1243, 0.6259, 0.3891], ["Ta", 0.1288, 0.4854, 0.2932], ["O", 0.5584, 0.2647, 0.5045], ["O", 0.6065, 0.0029, 0.6037], ["O", 0.3282, 0.4065, 0.103], ["Ta", 0.8578, 0.378, 0.3832], ["O", 0.2283, 0.9295, 0.6917], ["O", 0.7379, 0.3454, 0.9132], ["O", 0.2006, 0.8686, 0.9887], ["O", 0.9051, 0.745, 0.5927], ["Ta", 0.4112, 0.3619, 0.4271], ["O", 0.8277, 0.8947, 0.8913], ["O", 0.995, 0.342, 0.0871], ["O", 0.1851, 0.8038, 0.2501], ["Ta", 0.6455, 0.4673, 0.2168], ["O", 0.5725, 0.624, 0.1952], ["O", 0.3291, 0.3177, 0.5534], ["Nb", 0.8245, 0.0442, 0.004], ["O", 0.1406, 0.5623, 0.154], ["O", 0.3674, 0.1224, 0.6614], ["O", 0.5765, 0.3547, 0.0963], ["O", 0.2002, 0.2514, 0.7735], ["O", 0.6001, 0.3912, 0.706], ["O", 0.6356, 0.1177, 0.9161], ["O", 0.3906, 0.7061, 0.329], ["O", 0.9294, 0.4874, 0.4926], ["O", 0.6287, 0.0831, 0.3787], ["Ta", 0.169, 0.3285, 0.0745], ["O", 0.7099, 0.4801, 0.3768], ["O", 0.2967, 0.1995, 0.083], ["O", 0.285, 0.4555, 0.3698], ["O", 0.0958, 0.6645, 0.9342], ["O", 0.9633, 0.2386, 0.4116], ["Ta", 0.3623, 0.6256, 0.6974], ["Ta", 0.4593, 0.7459, 0.1842], ["Ta", 0.6333, 0.2599, 0.8221], ["O", 0.7051, 0.1855, 0.6998], ["O", 0.7529, 0.5098, 0.1077], ["Ta", 0.1699, 0.8579, 0.8142], ["O", 0.7685, 0.3036, 0.5103], ["O", 0.8313, 0.0617, 0.517], ["Ta", 0.3392, 0.2838, 0.7176], ["O", 0.1524, 0.4363, 0.9464], ["Ta", 0.9942, 0.0986, 0.4891], ["O", 0.0192, 0.8476, 0.7604], ["Ta", 0.4868, 0.0577, 0.3072], ["O", 0.4846, 0.8985, 0.2647], ["O", 0.7826, 0.3374, 0.2333], ["Ta", 0.5537, 0.8644, 0.6945], ["O", 0.3743, 0.0313, 0.9605], ["O", 0.9846, 0.3402, 0.811], ["O", 0.1599, 0.092, 0.5087], ["O", 0.5061, 0.8438, 0.0576], ["O", 0.5381, 0.9227, 0.8404], ["O", 0.326, 0.6975, 0.1008], ["O", 0.5082, 0.6938, 0.718], ["O", 0.3501, 0.4652, 0.7321], ["O", 0.7478, 0.539, 0.6153], ["O", 0.9711, 0.4538, 0.2931], ["Ta", 0.2243, 0.0553, 0.0089], ["Ta", 0.9061, 0.5867, 0.6192], ["Nb", 0.0242, 0.5111, 0.8685], ["O", 0.4194, 0.8774, 0.5985], ["O", 0.1613, 0.3262, 0.2364], ["O", 0.5018, 0.4872, 0.4977], ["O", 0.0033, 0.1355, 0.6533], ["O", 0.4048, 0.2233, 0.3052]]}, "run_times": ["r²SCAN and HSE06 on the channel's crystal in our DFT code (8 atoms): 8 s on 16 vCPUs (Intel Xeon).", "melt, quench and vibrations of the glass with PET-MAD, 6 runs (98 atoms): 965 to 2,458 s each on 4 vCPUs (AMD EPYC, Intel Xeon).", "r²SCAN relaxation of the glass in our DFT code, 6 runs (98 atoms): 195 to 579 s each on 16 vCPUs (AMD EPYC, Intel Xeon).", "levels of the glass in our DFT code, once with HSE06 and twice with dielectric-dependent PBE0, 6 runs (98 atoms): 255 to 442 s each on 16 vCPUs (AMD EPYC, Intel Xeon).", "melt and quench of the insulator on the channel with PET-MAD, 10 runs (271 atoms): 1,067 to 1,837 s each on 16 vCPUs (AMD EPYC).", "r²SCAN relaxation of the stack in our DFT code, 10 runs (367 atoms): 214 to 803 s each on 16 vCPUs (AMD EPYC, Intel Xeon)."]}